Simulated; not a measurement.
{"formula": "Ag2VO2(AsO4)", "space_group": "P-1", "property": "point defect", "of": {"defect": "O vacancy", "site": ["O", "2i", 0.3963, 0.6191, 0.3075]}, "method": {"name": "r²SCAN supercell at one k-point, searched from several starting structures in PBEsol, corrected for its size, and set against HSE06's band edges", "program": "VASP 6.6.1, with our DFT code for the band edges and the permittivity, and pydefect 0.10.1 for the correction", "known_error": "Seven anion vacancies' levels were 0.6 eV from measured ones on average; formation energies were 0.5 eV off for Schottky and Frenkel pairs, nearly all in halides, and a like calculation of neutral oxygen vacancies was 0.8 eV off."}, "notes": ["In such a compound of V, HSE06's gap may be too wide as well as too narrow, and the levels' depths err with it. The edges' error also passes into the formation energies of charged states, and of those with a shallow or localised carrier.", "The remaining notes are on the crystal's structure and ground state.", "r²SCAN puts Cu's and Ag's filled d levels too high, so such a compound's gap is typically 0.8 to 1.5 eV too narrow, and can close."], "caution": "Some of these results are doubtful; see the notes after them.", "structure": {"cell": {"a": 6.424, "b": 6.376, "c": 7.098, "alpha": 92.69, "beta": 115.85, "gamma": 89.47}, "sites": [["Ag", "2i", 0.1098, 0.3851, 0.2106], ["Ag", "2i", 0.3136, 0.5956, 0.6514], ["V", "2i", 0.1196, 0.08, 0.7296], ["As", "2i", 0.3461, 0.8504, 0.1906], ["O", "2i", 0.0022, 0.7952, 0.4999], ["O", "2i", 0.1653, 0.9966, 0.2579], ["O", "2i", 0.2103, 0.2685, 0.9083], ["O", "2i", 0.2259, 0.8114, 0.926], ["O", "2i", 0.3963, 0.6191, 0.3075], ["O", "2i", 0.4075, 0.0053, 0.7201]], "relaxed_in": "r²SCAN", "starting_structure": "a calculated one from the Materials Project"}, "values": {"host_band_gap_eV": 2.91, "stable_charges": [2, 0], "further_charges_may_be_stable": true, "transition_levels": [{"charges": "+2/0", "above_valence_band_eV": 1.03, "below_conduction_band_eV": 1.88}], "formation_energy_with_fermi_level_at_valence_band_top_eV": {"+2": -1.36, "0": 0.7}, "formation_energy_with_fermi_level_in_mid_gap_eV": 0.7, "growth_for_these_energies": {"favours_the_defect": "most", "chemical_potentials_from_elements_at_0_K_eV": {"O": -1.12}, "in_equilibrium_with": ["elemental Ag", "solid AgAsO₃ from the Materials Project", "solid Ag₃AsO₄ (structure by analogy)"]}, "opposite_growth": {"chemical_potentials_from_elements_at_0_K_eV": {"O": -1.1}, "in_equilibrium_with": ["O₂ gas at 1000 K and 1 bar"], "adds_to_formation_energy_eV": 0.02}}, "ground_state": {"method": "r²SCAN", "program": "our DFT code", "energy_above_hull_meV_per_atom": 1, "magnetic_order": "none"}, "notes_on_the_results": {"notes": ["Charges from +2 to 0 were calculated, in a supercell of 100 atoms whose images lie 9.8 Å apart. There, at one mean-value k-point, away from Γ, VASP relaxed about twelve defect structures with PBEsol, and then, with r²SCAN, the best at each charge that the defect held. A relaxation stops, often at its first step in the second functional, once it is predicted to gain under 4 meV more in the first or 8 meV in the second, and that gain is counted. One that runs out of steps may have up to 50 meV left. The size correction (after Kumagai and Oba) uses a static permittivity of 9 to 27 by axis. Of three sites it is on the one that is lowest at a charge of +2, by 0.17 and 0.35 eV in PBEsol. Its other charges were started only there, and on another site its levels may differ. Of the six sites that O has, only three were calculated.", "Aligned by the mean electrostatic potential, HSE06's valence-band top lies 0.77 eV below r²SCAN's, and its conduction-band bottom 0.49 eV above r²SCAN's, whose gap is 1.65 eV with the supercell's settings. Unless it is said below, a deep level stays put while those edges move, so its depth changes by that edge's shift.", "The level (+2/0) takes more than one electron at once (negative U), and there the charge +1 lies 0.21 eV higher with its electron self-trapped (and its self-interaction taken out).", "At a charge of +2, its nearest As (at first 1.68 Å away) moves about 0.8 Å outwards. At a charge of 0, its nearest As (at first 1.68 Å away) moves about 0.35 Å inwards.", "The following capture's numbers are only for information, and aren't settled, since one of its two states is never stable. At a charge of +1 the defect can capture a hole from the valence-band top, which frees 1.24 eV. The atoms then move, and give 0.33 eV to phonons, so the emission peaks at 0.92 eV. Of that relaxation, 0.30 eV is the correction for the cell's size, mostly for the ions' polarisation beyond it. The motion and its forces are only those within the cell. They relax too little within the cell for the phonons' energy to be told from noise, but by a classical estimate the band is 0.31 eV wide at half its height at 300 K. As it came, that energy is 240 meV, for a Huang–Rhys factor of 1.4, which is only for information. The two states' parabolas cross 0.65 eV up, which is the classical barrier to capture without light. Any error in HSE06's gap passes into these energies. This capture is at the level (+2/+1), 1.24 eV above the valence-band top and 1.66 eV below the conduction-band bottom. That isn't among the levels above, since the state at a charge of +1 misses being stable by 0.21 eV where it comes nearest. In that state the electron traps itself. 71% of its orbital is on one V, with 10% on another V nearby. The first V's 6 bonds to O, of 1.63 to 2.59 Å, change by between −0.01 and +0.53 Å. Farther out, one Ag at 4.07 Å moves most, by 0.80 Å outwards.", "No run was made at a negative charge, since the search stops where PBEsol shows no level of the defect's own for more electrons, so such a state isn't ruled out.", "With the Fermi level at the valence-band top, the formation energy is −0.12 eV at a charge of +1. By these runs that charge is never stable.", "O₂ is taken as no richer than at 1000 K and 1 bar, and all else is at 0 K. With the Fermi level less than 0.68 eV above the valence-band top its energy is below zero, so it would form until it had pushed the Fermi level back.", "At +2 the search also started with the cation that has lost its O bonded to another anion nearby. The sites were compared without such starts, which only the reported one had. A lower form that none of the starts leads to isn't ruled out.", "The remaining notes are on the crystal's structure and ground state.", "The crystal's relaxation moved far from the starting structure."]}, "run_times": {"this_property": ["Our DFT code, r²SCAN single point (20 atoms, 36 k-points): 11 s on 4 vCPUs (AMD EPYC).", "Our DFT code, HSE06 single point with band energies (20 atoms, 36 k-points, bands at 8 k-points): 3.4 min on 16 vCPUs (AMD EPYC).", "Our DFT code, r²SCAN single point with band energies (20 atoms, 72 k-points, bands at 4 k-points): 10 s on 16 vCPUs (AMD EPYC).", "Our DFT code, r²SCAN DFPT Γ-point phonons, permittivity and Born charges with their ground state (20 atoms, 72 k-points, further k-points of its own for the field's response): 2.2 min on 16 vCPUs (AMD EPYC).", "Our DFT code, r²SCAN DFPT Γ-point phonons with their ground state (20 atoms, 240 k-points): 4.2 min on 16 vCPUs (AMD EPYC).", "pydefect, finite-size charge corrections, 16 runs: 2 to 7 s each on 4 vCPUs, summing to 53 s.", "Its runs, timed or not, include those on the perfect crystal, and any on an element, but not those behind its hull of competing phases."]}}